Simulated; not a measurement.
{"material": "amorphous SiO₂/largely crystalline HfO₂ with an oxide layer of 75% Sc and 25% Al", "family": "dipole layers between amorphous silica and largely crystalline hafnia", "design": {"dopant": "Sc", "codopant": "Al", "share": 25}, "added_cations_1e14_per_cm2": {"Al": 1.81, "Sc": 5.44}, "method": "Learned potentials made this structure. NEP89 quenched the two films, and PET-MAD relaxed them, and then, with every mass set to 25 u, melted the middle of the stack at 5000 K, held it at 3200 K for 4.5 ps, cooled it to 1400 K in 9 ps and then to 100 K, and relaxed it. r²SCAN at 500 eV (PAW, Γ point, dipole correction) then relaxed it for up to 12 steps, towards 0.12 eV/Å. Atoms tagged 0 stayed where the potentials put them, and those tagged 2 moved as one body. The undoped stacks' and crystalline oxides' values were calculated beforehand in the DFT code, with the same PAW files. A threshold shift is the vacuum step of a blank, which is the same stack with a layer of HfO₂, less this stack's.", "check_against_measurements": "This method missed its check: for six elements, differences between mean shifts were 0.32 V off, where 0.25 was allowed and predicting no change gives 0.44. That supports a large change's direction, and not its size. The other quantities are unchecked. Measured with Al alone, in other stacks: +40 mV for each 10¹⁴/cm² (Suarez-Segovia et al., IEEE Electron Device Letters), and +0.12 V for 0.56 nm of its oxide (Zheng et al., IEEE Transactions on Electron Devices, 2022). Measured with Sc alone, in other stacks: −0.05 V for a whole film of its oxide, with fixed charge taken out (Adachi et al., ECS Transactions 11(4), 157, 2007).", "limits": "There is no silicon channel, gate metal or fixed charge, and the layer was put at the interface by hand. The potentials have no explicit long-range electrostatics. PET-MAD's energies favour large dipoles more than r²SCAN's do, so it probably exaggerates differences between layers. The slab's free faces can set its gap. The melt's height is fixed by an assumed volume for each oxide, which the added thickness mostly repeats.", "note": "This is one small glass. Its step scatters from glass to glass by 0.6 to 1.2 V, depending on the layer, so only the mean of many is a prediction. A state's shares are as the DFT code divides it among the atoms, and another division would give other shares.", "zero_of_the_shifts": "The blank only adds HfO₂ to HfO₂, which should shift nothing, yet its vacuum step lies 0.26 ± 0.05 V from that of the stack with no layer, for an unknown cause. So the zero of these shifts is unsure by about that much, and those from the blank were mostly more negative than the measured ones. This layer's mean shift is negative from the blank and positive from the stack with no layer, so the calculation doesn't show which way it moves a threshold.", "threshold_shift_of_all_cells_V": {"mean": -0.063, "standard_error": 0.067, "cells": 127, "mean_from_the_stack_with_no_layer": 0.198}, "r2SCAN": {"vacuum_step_hafnia_less_silica_eV": -1.076, "slab_gap_eV": 4.133, "highest_filled_state_shares": {"O": 0.95, "Si": 0.01, "Hf": 0.02, "Sc": 0.02, "Al": 0.01}, "lowest_empty_state_shares": {"O": 0.29, "Si": 0.01, "Hf": 0.24, "Sc": 0.46, "Al": 0.0}, "threshold_shift_V": -0.473, "largest_force_left_eV_per_angstrom": 0.107, "dopants": {"Al": {"effective_coordination_number": 4.36, "oxygen_bond_angstrom": 1.817, "share_of_its_oxygens_on_Si": 0.5, "share_of_its_oxygens_on_Hf": 0.38}, "Sc": {"effective_coordination_number": 4.91, "oxygen_bond_angstrom": 2.094, "share_of_its_oxygens_on_Si": 0.36, "share_of_its_oxygens_on_Hf": 0.8}}, "Si_O_Si_bridges": 42, "oxygens_on_one_Si": 12, "O_O_bonds": 0}, "structure_from_the_learned_potentials": {"cell_angstrom": [10.5, 10.5, 29.0], "elements": "O O Si O O O O O O O Si O O O Si Si O O Si Si O O Si Si O O Si O Si Si O Si Si Si Si Si O Si Si O Si O Si O O O O O Si O O O O O O Si O O O O O O O Si O O Si O O O O O Hf O O Hf O O O O O Hf Hf Hf O Hf O O O O Hf O O O Hf O O Hf Hf O O O O O O O Hf O O O Hf Hf Hf O O O O O O O O Hf O O O Hf Hf Hf O Hf O Hf O O Hf O O O O Hf Hf Hf O O Sc O Sc O Sc O O O Al O O O Sc Sc O O O Sc Al O", "tags": "01011101001011010000100101111100011100000000010100001111011111011111100021121221221111222221221111221121121221112112212122112112122221121122122111111111111111111111", "positions_angstrom": [[8.918, 8.432, 8.575], [3.13, 0.513, 11.93], [9.775, 1.052, 7.342], [7.858, 10.07, 10.286], [9.662, 8.424, 11.194], [5.61, 0.246, 11.244], [4.837, 8.443, 8.173], [0.891, 8.709, 13.135], [6.283, 1.078, 8.789], [0.777, 1.049, 6.754], [8.048, 0.072, 13.914], [5.702, 6.305, 5.745], [0.031, 2.413, 11.138], [5.041, 6.674, 10.214], [7.134, 6.383, 6.617], [3.194, 1.595, 13.078], [3.78, 4.45, 5.49], [2.109, 9.531, 5.63], [1.842, 8.138, 6.471], [5.511, 2.351, 8.144], [9.389, 0.005, 12.919], [2.535, 3.349, 7.444], [4.111, 5.93, 6.141], [7.942, 3.772, 10.588], [6.579, 3.515, 7.921], [0.724, 10.439, 11.016], [0.525, 1.273, 10.131], [3.618, 5.476, 12.671], [10.422, 9.534, 12.079], [8.458, 8.577, 10.116], [4.159, 5.885, 7.765], [8.142, 3.76, 7.643], [2.794, 3.078, 9.013], [10.313, 3.523, 12.279], [2.67, 4.401, 11.836], [0.561, 8.486, 14.746], [8.94, 2.442, 7.042], [2.239, 0.499, 6.328], [9.228, 8.556, 6.985], [8.087, 7.658, 6.215], [5.133, 6.892, 8.608], [8.111, 5.044, 6.618], [3.501, 2.99, 6.179], [4.367, 2.756, 9.212], [4.866, 2.257, 6.669], [1.954, 1.343, 14.07], [2.849, 6.98, 5.822], [6.67, 4.758, 10.693], [3.508, 9.333, 8.503], [3.264, 0.193, 7.609], [6.653, 6.576, 8.159], [2.259, 8.384, 8.04], [7.468, 7.41, 10.63], [1.107, 4.518, 12.33], [3.301, 3.023, 12.396], [4.216, 9.924, 11.479], [0.204, 7.961, 6.528], [2.595, 4.269, 10.181], [7.474, 2.214, 10.768], [6.33, 6.286, 12.725], [4.27, 8.716, 12.529], [4.394, 1.234, 14.108], [8.663, 4.085, 9.154], [6.806, 0.789, 10.304], [3.559, 9.513, 10.064], [8.928, 4.258, 11.801], [6.386, 6.306, 11.08], [1.877, 1.82, 9.449], [7.285, 7.764, 16.381], [9.102, 10.183, 6.733], [2.8, 1.732, 5.397], [9.939, 0.973, 8.962], [10.253, 8.139, 23.176], [4.948, 0.201, 19.891], [2.791, 2.581, 19.082], [6.753, 2.892, 23.179], [9.528, 2.613, 16.194], [1.506, 4.185, 23.551], [3.253, 1.416, 21.789], [3.111, 0.103, 17.933], [10.251, 9.391, 21.593], [3.253, 2.89, 23.177], [3.084, 0.394, 15.729], [3.321, 9.277, 19.412], [5.019, 6.535, 14.95], [1.373, 6.805, 17.398], [8.503, 1.746, 23.603], [3.253, 6.667, 21.791], [6.754, 6.666, 21.791], [8.502, 9.435, 23.551], [8.503, 5.554, 22.078], [8.556, 0.023, 20.033], [10.254, 6.669, 21.787], [1.502, 1.744, 23.601], [10.108, 9.137, 19.452], [7.302, 10.448, 17.64], [3.765, 9.048, 15.508], [10.109, 4.368, 19.425], [3.253, 8.14, 23.178], [5.003, 1.744, 23.602], [1.434, 10.477, 19.961], [1.447, 5.245, 19.877], [10.252, 1.418, 21.79], [8.853, 0.206, 15.368], [8.353, 4.051, 18.054], [5.004, 6.994, 23.603], [8.719, 9.202, 16.706], [6.752, 9.39, 21.594], [10.252, 4.141, 21.596], [6.666, 2.22, 18.99], [8.449, 6.014, 17.249], [8.259, 1.964, 17.669], [6.754, 8.139, 23.178], [0.048, 5.335, 17.635], [3.248, 6.07, 17.74], [4.999, 4.185, 23.552], [8.5, 4.186, 23.553], [4.979, 5.474, 20.053], [6.753, 1.417, 21.791], [10.163, 2.429, 18.976], [8.505, 6.994, 23.603], [5.003, 0.304, 22.078], [8.534, 5.433, 20.001], [10.001, 7.771, 17.473], [3.253, 4.14, 21.593], [1.284, 1.366, 18.454], [4.732, 1.792, 18.394], [1.502, 0.304, 22.076], [8.249, 8.236, 19.01], [5.003, 5.554, 22.079], [5.002, 9.434, 23.551], [8.502, 0.305, 22.078], [6.753, 4.139, 21.595], [1.64, 8.141, 18.93], [6.83, 9.571, 19.41], [1.501, 9.435, 23.549], [10.078, 10.423, 17.92], [5.019, 8.389, 18.682], [3.253, 9.389, 21.594], [10.253, 2.89, 23.179], [3.366, 4.628, 19.327], [1.502, 5.555, 22.079], [1.502, 6.994, 23.603], [4.71, 1.474, 16.441], [8.227, 3.441, 14.859], [7.02, 2.513, 16.2], [7.455, 7.318, 14.382], [7.226, 9.193, 13.845], [0.166, 1.405, 15.101], [5.831, 3.758, 14.237], [9.961, 2.898, 13.722], [1.606, 1.674, 16.545], [5.144, 5.237, 13.665], [1.548, 7.298, 15.357], [8.266, 5.466, 15.351], [6.546, 5.858, 17.88], [3.593, 7.764, 14.086], [6.63, 4.346, 19.316], [0.984, 9.86, 15.492], [9.479, 8.115, 14.913], [7.19, 1.44, 13.87], [5.184, 6.984, 17.123], [5.768, 2.095, 14.943], [4.832, 3.753, 18.251]]}, "structure_after_r2SCAN": {"cell_angstrom": [10.5, 10.5, 29.0], "elements": "O O Si O O O O O O O Si O O O Si Si O O Si Si O O Si Si O O Si O Si Si O Si Si Si Si Si O Si Si O Si O Si O O O O O Si O O O O O O Si O O O O O O O Si O O Si O O O O O Hf O O Hf O O O O O Hf Hf Hf O Hf O O O O Hf O O O Hf O O Hf Hf O O O O O O O Hf O O O Hf Hf Hf O O O O O O O O Hf O O O Hf Hf Hf O Hf O Hf O O Hf O O O O Hf Hf Hf O O Sc O Sc O Sc O O O Al O O O Sc Sc O O O Sc Al O", "tags": "01011101001011010000100101111100011100000000010100001111011111011111100021121221221111222221221111221121121221112112212122112112122221121122122111111111111111111111", "positions_angstrom": [[8.918, 8.432, 8.575], [3.224, 0.918, 11.607], [9.775, 1.052, 7.342], [7.865, 10.101, 10.241], [9.665, 8.506, 11.179], [5.641, 0.214, 11.235], [4.837, 8.443, 8.173], [0.797, 8.898, 13.151], [6.283, 1.078, 8.789], [0.777, 1.049, 6.754], [7.914, 0.322, 13.688], [5.702, 6.305, 5.745], [0.016, 2.535, 11.093], [5.01, 6.736, 10.209], [7.134, 6.383, 6.617], [3.064, 1.745, 12.947], [3.78, 4.45, 5.49], [2.109, 9.531, 5.63], [1.842, 8.138, 6.471], [5.511, 2.351, 8.144], [9.281, 0.202, 12.726], [2.535, 3.349, 7.444], [4.111, 5.93, 6.141], [7.862, 3.813, 10.554], [6.579, 3.515, 7.921], [0.753, 10.539, 11.018], [0.507, 1.354, 10.121], [3.456, 5.713, 12.523], [10.363, 9.677, 12.038], [8.455, 8.607, 10.106], [4.159, 5.885, 7.765], [8.142, 3.76, 7.643], [2.794, 3.078, 9.013], [10.245, 3.696, 12.18], [2.52, 4.6, 11.757], [0.377, 8.712, 14.743], [8.94, 2.442, 7.042], [2.239, 0.499, 6.328], [9.228, 8.556, 6.985], [8.087, 7.658, 6.215], [5.133, 6.892, 8.608], [8.111, 5.044, 6.618], [3.501, 2.99, 6.179], [4.367, 2.756, 9.212], [4.866, 2.257, 6.669], [1.82, 1.221, 13.832], [2.849, 6.98, 5.822], [6.596, 4.808, 10.656], [3.508, 9.333, 8.503], [3.264, 0.193, 7.609], [6.653, 6.576, 8.159], [2.259, 8.384, 8.04], [7.477, 7.431, 10.624], [0.933, 4.807, 12.124], [2.982, 3.278, 12.558], [4.143, 10.104, 11.437], [0.204, 7.961, 6.528], [2.57, 4.299, 10.129], [7.435, 2.249, 10.746], [6.214, 6.434, 12.681], [3.98, 9.036, 12.616], [4.267, 1.385, 13.976], [8.663, 4.085, 9.154], [6.802, 0.804, 10.296], [3.535, 9.522, 10.063], [8.813, 4.349, 11.76], [6.352, 6.361, 11.056], [1.849, 1.846, 9.404], [7.045, 8.105, 16.161], [9.102, 10.183, 6.733], [2.8, 1.732, 5.397], [9.939, 0.973, 8.962], [9.932, 8.7, 22.91], [4.625, 0.698, 19.671], [2.461, 3.073, 18.809], [6.431, 3.452, 22.913], [9.402, 2.83, 16.12], [1.184, 4.745, 23.284], [2.932, 1.977, 21.523], [2.844, 0.54, 17.74], [9.93, 9.951, 21.327], [2.932, 3.451, 22.91], [2.956, 0.594, 15.587], [3.051, 9.732, 19.213], [4.686, 6.757, 14.832], [1.067, 7.156, 17.438], [8.182, 2.306, 23.337], [2.932, 7.228, 21.525], [6.433, 7.227, 21.524], [8.18, 9.995, 23.285], [8.182, 6.115, 21.812], [8.221, 0.644, 19.734], [9.932, 7.229, 21.521], [1.18, 2.304, 23.335], [9.851, 9.662, 19.221], [7.015, 10.816, 17.359], [3.64, 9.184, 15.601], [9.779, 4.817, 19.184], [2.932, 8.701, 22.912], [4.681, 2.305, 23.336], [1.114, 11.028, 19.7], [1.128, 5.827, 19.51], [9.931, 1.978, 21.524], [8.718, 0.462, 15.127], [8.05, 4.396, 17.882], [4.682, 7.555, 23.337], [8.449, 9.558, 16.522], [6.431, 9.95, 21.328], [9.931, 4.702, 21.33], [6.345, 2.607, 18.763], [8.12, 6.393, 17.081], [8.062, 2.259, 17.607], [6.433, 8.7, 22.912], [-0.324, 5.732, 17.389], [3.002, 6.534, 17.564], [4.677, 4.746, 23.285], [8.178, 4.747, 23.287], [4.677, 5.963, 19.803], [6.432, 1.978, 21.525], [9.926, 2.884, 18.809], [8.184, 7.554, 23.337], [4.682, 0.864, 21.812], [8.228, 5.963, 19.702], [9.767, 8.236, 17.396], [2.931, 4.701, 21.327], [1.011, 1.849, 18.146], [4.431, 2.233, 18.165], [1.18, 0.865, 21.809], [7.981, 8.769, 18.853], [4.681, 6.115, 21.812], [4.681, 9.995, 23.285], [8.18, 0.866, 21.812], [6.431, 4.7, 21.329], [1.346, 8.631, 18.843], [6.52, 10.053, 19.165], [1.18, 9.995, 23.283], [9.755, 10.939, 17.671], [4.749, 8.868, 18.509], [2.932, 9.949, 21.327], [9.932, 3.451, 22.913], [3.084, 5.089, 19.086], [1.181, 6.115, 21.812], [1.18, 7.555, 23.337], [4.541, 1.792, 16.26], [8.157, 3.696, 14.788], [6.906, 2.756, 16.008], [7.348, 7.572, 14.202], [7.111, 9.432, 13.619], [0.038, 1.604, 14.953], [5.59, 3.981, 14.09], [9.95, 3.118, 13.651], [1.526, 2.029, 16.239], [4.925, 5.472, 13.583], [1.342, 7.529, 15.355], [8.027, 5.754, 15.204], [6.216, 6.262, 17.642], [3.262, 7.974, 14.075], [6.305, 4.771, 19.069], [0.809, 10.074, 15.5], [9.294, 8.35, 14.818], [7.054, 1.686, 13.659], [4.846, 7.468, 16.877], [5.636, 2.343, 14.765], [4.544, 4.193, 18.036]]}, "run_times": ["melt and quench of 2 cells with the learned potential PET-MAD, 64 runs (164 atoms): 2,057 to 5,938 s each on 4 vCPUs (AMD EPYC, Intel Xeon).", "r²SCAN relaxation, 128 runs (164 atoms): 103 to 852 s each on 16 vCPUs (AMD EPYC, Intel Xeon).", "HSE06 single point, 4 runs (164 atoms): 403 to 654 s each on 16 vCPUs (AMD EPYC)."]}